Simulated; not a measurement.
{"formula": "CoPd5Cu6", "space_group": "Immm", "property": "altermagnetism and spin splitting", "method": {"name": "r²SCAN", "program": "dft", "known_error": "Its classing of a given order agreed with a second analysis for all 137 antiferromagnets in our tests, so it is as sure as the calculated order and structure."}, "notes": ["In the calculated order, spins are parallel out to 4.20 Å, and opposed in all of the Co–Co pairs at 5.91 Å and in 2/3 at 7.26 Å. The real crystal's pattern can be another.", "The remaining notes are on the crystal's structure and ground state.", "r²SCAN puts the magnetic metals Cr, Fe and Co too low in energy beside many of their compounds, so one that has been made can seem unstable, most of all where that element is among its competing phases.", "r²SCAN can give a metal moments that are too large, or that the real one lacks, and can choose the wrong order."], "caution": "The crystal's structure or ground state is in some doubt; see the notes after the results.", "structure": {"cell": {"a": 4.198, "b": 5.912, "c": 12.574}, "sites": [["Co", "2a", 0, 0, 0], ["Pd", "2d", 0.5, 0, 0.5], ["Pd", "4i", 0, 0, 0.3353], ["Pd", "4j", 0.5, 0, 0.1699], ["Cu", "4h", 0, 0.262, 0.5], ["Cu", "8l", 0, 0.2435, 0.1633]], "relaxed_in": "r²SCAN", "starting_structure": "a calculated one from the Alexandria database"}, "values": {"is_altermagnet": false, "largest_spin_moment_within_a_sphere_μB": 1.97}, "ground_state": {"method": "r²SCAN", "program": "dft", "energy_above_hull_meV_per_atom": 39, "magnetic_order": "antiferromagnetic"}, "notes_on_the_results": {"notes": ["It isn't an altermagnet, since a translation takes one spin's atoms to the other's, which makes the two spins' bands the same at every k-point. None of the orders that were searched is one.", "The remaining notes are on the crystal's structure and ground state.", "The crystal's relaxation moved far from the starting structure."]}}